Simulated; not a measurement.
{"material": "amorphous SiO₂/largely crystalline HfO₂ with an oxide layer of 50% B and 50% Sc", "family": "dipole layers between amorphous silica and largely crystalline hafnia", "design": {"dopant": "B", "codopant": "Sc", "share": 50}, "added_cations_1e14_per_cm2": {"B": 3.63, "Sc": 3.63}, "method": "Learned potentials made this structure. NEP89 quenched the two films, and PET-MAD relaxed them, and then, with every mass set to 25 u, melted the middle of the stack at 5000 K, held it at 3200 K for 4.5 ps, cooled it to 1400 K in 9 ps and then to 100 K, and relaxed it. r²SCAN at 500 eV (PAW, Γ point, dipole correction) then relaxed it for up to 12 steps, towards 0.12 eV/Å. Atoms tagged 0 stayed where the potentials put them, and those tagged 2 moved as one body. The undoped stacks' and crystalline oxides' values were calculated beforehand in the DFT code, with the same PAW files. A threshold shift is the vacuum step of a blank, which is the same stack with a layer of HfO₂, less this stack's.", "check_against_measurements": "This method missed its check: for six elements, differences between mean shifts were 0.32 V off, where 0.25 was allowed and predicting no change gives 0.44. That supports a large change's direction, and not its size. The other quantities are unchecked. No measured shift was compared for B. Measured with Sc alone, in other stacks: −0.05 V for a whole film of its oxide, with fixed charge taken out (Adachi et al., ECS Transactions 11(4), 157, 2007).", "limits": "There is no silicon channel, gate metal or fixed charge, and the layer was put at the interface by hand. The potentials have no explicit long-range electrostatics. PET-MAD's energies favour large dipoles more than r²SCAN's do, so it probably exaggerates differences between layers. The slab's free faces can set its gap. The melt's height is fixed by an assumed volume for each oxide, which the added thickness mostly repeats.", "note": "This is one small glass. Its step scatters from glass to glass by 0.6 to 1.2 V, depending on the layer, so only the mean of many is a prediction. A state's shares are as the DFT code divides it among the atoms, and another division would give other shares.", "zero_of_the_shifts": "The blank only adds HfO₂ to HfO₂, which should shift nothing, yet its vacuum step lies 0.26 ± 0.05 V from that of the stack with no layer, for an unknown cause. So the zero of these shifts is unsure by about that much, and those from the blank were mostly more negative than the measured ones. This layer's mean shift is negative from the blank and positive from the stack with no layer, so the calculation doesn't show which way it moves a threshold.", "threshold_shift_of_all_cells_V": {"mean": -0.208, "standard_error": 0.075, "cells": 126, "mean_from_the_stack_with_no_layer": 0.061}, "r2SCAN": {"vacuum_step_hafnia_less_silica_eV": 1.033, "slab_gap_eV": 2.653, "highest_filled_state_shares": {"O": 0.95, "Si": 0.0, "Hf": 0.05, "Sc": 0.0, "B": 0.0}, "lowest_empty_state_shares": {"O": 0.23, "Si": 0.03, "Hf": 0.0, "Sc": 0.74, "B": 0.01}, "threshold_shift_V": -2.673, "largest_force_left_eV_per_angstrom": 0.219, "dopants": {"B": {"effective_coordination_number": 2.9, "oxygen_bond_angstrom": 1.367, "share_of_its_oxygens_on_Si": 0.27, "share_of_its_oxygens_on_Hf": 0.36}, "Sc": {"effective_coordination_number": 4.35, "oxygen_bond_angstrom": 2.036, "share_of_its_oxygens_on_Si": 0.53, "share_of_its_oxygens_on_Hf": 0.47}}, "Si_O_Si_bridges": 41, "oxygens_on_one_Si": 14, "O_O_bonds": 0}, "HSE06_on_that_structure": {"vacuum_step_hafnia_less_silica_eV": 1.026, "slab_gap_eV": 3.865}, "structure_from_the_learned_potentials": {"cell_angstrom": [10.5, 10.5, 29.0], "elements": "O O Si O Si O Si O O O O Si O Si O O Si O O O O O O Si O O O O Si O O O Si Si Si O O Si O O Si O Si O O Si Si O O Si O Si Si O Si Si O O O O O O O O O O O Si O O Si Si O O Hf Hf O O O Hf Hf O O O O Hf Hf O Hf O Hf Hf O O O O O O O Hf Hf O O O O O O O O O Hf Hf O O O Hf Hf O O Hf O Hf O O O O Hf O Hf Hf O Hf Hf O O O O O Hf O Hf O O O O O Sc B O O O B O O Sc O Sc O O B O B Sc O", "tags": "00001100111011010101000000110000100001011011001110101111010001100100101011122122111212212221211121221111211112211212122221222111222112221212122111111111111111111111", "positions_angstrom": [[2.664, 7.051, 7.679], [5.564, 3.476, 8.15], [6.219, 0.589, 7.18], [2.446, 10.055, 9.09], [3.194, 3.109, 13.821], [7.028, 10.366, 10.625], [6.163, 3.412, 6.65], [1.375, 8.033, 5.646], [6.368, 9.973, 13.193], [6.678, 6.654, 10.236], [4.662, 7.576, 14.075], [8.824, 4.387, 7.468], [4.934, 6.101, 12.242], [5.006, 2.312, 11.58], [7.292, 1.156, 8.292], [0.969, 5.997, 11.512], [5.41, 6.345, 6.156], [3.959, 6.851, 10.135], [6.736, 7.254, 5.847], [10.077, 8.3, 12.278], [0.376, 8.959, 7.897], [8.032, 5.595, 8.148], [9.531, 3.603, 8.708], [0.558, 3.048, 8.73], [3.46, 4.846, 8.728], [6.916, 9.828, 6.446], [9.626, 6.134, 17.846], [6.422, 2.39, 10.739], [0.179, 8.973, 6.299], [4.008, 6.889, 5.462], [3.392, 2.081, 8.75], [5.607, 4.732, 5.832], [9.174, 4.308, 15.939], [7.649, 8.38, 6.638], [3.836, 6.4, 8.606], [9.908, 4.815, 6.327], [5.872, 1.86, 6.183], [7.152, 9.749, 14.602], [5.21, 6.528, 7.755], [1.164, 8.082, 10.186], [10.378, 1.355, 10.808], [7.77, 8.082, 8.248], [5.351, 7.095, 11.018], [9.296, 6.875, 10.151], [9.162, 8.438, 6.0], [3.307, 0.58, 8.128], [7.981, 6.811, 9.234], [0.089, 10.448, 10.084], [8.539, 3.839, 17.387], [0.934, 4.253, 6.222], [0.27, 3.889, 16.145], [4.21, 3.451, 9.014], [7.402, 1.304, 9.956], [4.686, 0.708, 11.487], [1.005, 9.392, 9.301], [5.839, 10.063, 11.693], [0.987, 2.714, 5.6], [4.182, 3.469, 10.677], [1.383, 4.032, 7.751], [1.86, 5.415, 5.588], [4.829, 0.07, 7.876], [0.842, 2.609, 10.28], [8.854, 1.745, 10.485], [2.594, 0.757, 6.673], [7.766, 3.491, 6.668], [4.639, 2.709, 13.097], [0.278, 0.039, 5.792], [2.464, 6.873, 6.059], [5.234, 8.637, 11.326], [0.528, 1.597, 7.982], [0.073, 7.301, 11.125], [1.073, 1.298, 6.452], [6.753, 5.057, 18.589], [5.346, 5.296, 14.426], [8.706, 4.892, 19.354], [2.694, 8.609, 23.117], [1.223, 8.612, 21.724], [2.755, 4.533, 13.205], [9.194, 8.62, 21.516], [2.696, 1.607, 23.117], [9.054, 8.493, 19.398], [5.221, 10.348, 19.814], [5.057, 3.146, 19.659], [1.548, 10.36, 23.538], [0.236, 8.721, 15.101], [2.695, 5.105, 23.115], [0.111, 3.358, 22.002], [2.65, 10.382, 19.682], [7.948, 5.11, 23.101], [3.993, 6.858, 23.487], [5.358, 6.859, 22.011], [3.958, 1.523, 19.378], [3.992, 10.358, 23.492], [10.216, 3.379, 19.771], [10.318, 8.768, 17.769], [0.097, 1.033, 12.392], [9.194, 1.609, 21.519], [10.363, 1.23, 17.636], [1.226, 5.108, 21.718], [5.356, 10.359, 22.014], [1.104, 6.566, 18.245], [5.666, 4.076, 16.41], [5.199, 1.364, 17.767], [5.002, 7.046, 19.868], [3.94, 8.613, 21.531], [5.364, 6.467, 16.521], [2.264, 8.197, 18.465], [2.211, 4.944, 18.074], [7.931, 10.237, 19.381], [6.47, 8.61, 21.718], [5.359, 3.358, 22.011], [1.945, 3.373, 16.97], [2.384, 1.752, 18.064], [6.472, 1.607, 21.725], [7.712, 3.014, 19.634], [0.113, 6.86, 22.0], [3.85, 8.713, 19.514], [9.245, 6.862, 23.469], [6.802, 10.357, 23.536], [7.947, 8.611, 23.103], [9.198, 5.111, 21.516], [6.312, 6.919, 18.398], [1.548, 3.359, 23.538], [9.243, 10.362, 23.48], [3.944, 1.606, 21.531], [6.07, 9.794, 15.798], [1.169, 10.302, 18.312], [2.558, 8.843, 15.786], [7.95, 1.608, 23.107], [0.11, 10.362, 22.004], [3.992, 3.355, 23.487], [6.489, 10.296, 17.949], [9.127, 1.64, 19.299], [6.472, 5.11, 21.717], [6.803, 3.363, 23.532], [1.55, 6.857, 23.532], [0.096, 7.011, 19.948], [9.243, 3.361, 23.472], [9.294, 7.539, 16.219], [3.944, 5.105, 21.531], [6.433, 3.106, 17.992], [1.226, 1.61, 21.722], [6.804, 6.861, 23.531], [10.449, 10.377, 19.866], [7.717, 1.383, 17.424], [1.054, 6.963, 16.217], [2.77, 5.334, 11.545], [5.472, 5.254, 15.815], [3.147, 3.141, 15.416], [8.68, 3.17, 14.913], [7.874, 6.909, 19.761], [1.394, 8.187, 15.672], [7.74, 8.284, 17.545], [8.149, 8.451, 14.646], [9.83, 9.683, 13.664], [8.32, 0.373, 14.578], [4.502, 8.341, 15.872], [8.865, 5.798, 15.4], [0.426, 0.949, 14.663], [0.912, 1.424, 13.51], [5.056, 8.701, 17.854], [4.996, 6.36, 13.67], [9.248, 1.608, 15.879], [2.089, 2.033, 13.236]]}, "structure_after_r2SCAN": {"cell_angstrom": [10.5, 10.5, 29.0], "elements": "O O Si O Si O Si O O O O Si O Si O O Si O O O O O O Si O O O O Si O O O Si Si Si O O Si O O Si O Si O O Si Si O O Si O Si Si O Si Si O O O O O O O O O O O Si O O Si Si O O Hf Hf O O O Hf Hf O O O O Hf Hf O Hf O Hf Hf O O O O O O O Hf Hf O O O O O O O O O Hf Hf O O O Hf Hf O O Hf O Hf O O O O Hf O Hf Hf O Hf Hf O O O O O Hf O Hf O O O O O Sc B O O O B O O Sc O Sc O O B O B Sc O", "tags": "00001100111011010101000000110000100001011011001110101111010001100100101011122122111212212221211121221111211112211212122221222111222112221212122111111111111111111111", "positions_angstrom": [[2.664, 7.051, 7.679], [5.564, 3.476, 8.15], [6.219, 0.589, 7.18], [2.446, 10.055, 9.09], [3.359, 3.094, 13.865], [7.062, 10.312, 10.526], [6.163, 3.412, 6.65], [1.375, 8.033, 5.646], [6.756, 9.912, 13.107], [6.761, 6.686, 10.245], [5.556, 7.507, 13.991], [8.824, 4.387, 7.468], [5.054, 6.036, 12.215], [5.113, 2.29, 11.6], [7.292, 1.156, 8.292], [1.116, 5.858, 11.377], [5.41, 6.345, 6.156], [4.036, 6.833, 10.133], [6.736, 7.254, 5.847], [10.291, 8.179, 12.196], [0.376, 8.959, 7.897], [8.032, 5.595, 8.148], [9.531, 3.603, 8.708], [0.558, 3.048, 8.73], [3.46, 4.846, 8.728], [6.916, 9.828, 6.446], [10.134, 6.038, 17.706], [6.488, 2.368, 10.703], [0.179, 8.973, 6.299], [4.008, 6.889, 5.462], [3.392, 2.081, 8.75], [5.607, 4.732, 5.832], [9.506, 4.183, 15.716], [7.649, 8.38, 6.638], [3.836, 6.4, 8.606], [9.908, 4.815, 6.327], [5.872, 1.86, 6.183], [7.588, 9.665, 14.494], [5.21, 6.528, 7.755], [1.273, 7.986, 10.086], [10.445, 1.314, 10.794], [7.77, 8.082, 8.248], [5.421, 7.094, 11.023], [9.403, 6.822, 10.074], [9.162, 8.438, 6.0], [3.307, 0.58, 8.128], [8.04, 6.814, 9.232], [0.116, 10.379, 10.098], [8.996, 3.726, 17.218], [0.934, 4.253, 6.222], [0.554, 3.588, 15.805], [4.21, 3.451, 9.014], [7.457, 1.269, 9.944], [4.833, 0.676, 11.598], [1.033, 9.341, 9.303], [5.99, 10.017, 11.716], [0.987, 2.714, 5.6], [4.236, 3.428, 10.678], [1.383, 4.032, 7.751], [1.86, 5.415, 5.588], [4.829, 0.07, 7.876], [0.875, 2.585, 10.254], [8.917, 1.688, 10.468], [2.594, 0.757, 6.673], [7.766, 3.491, 6.668], [4.803, 2.748, 13.1], [0.278, 0.039, 5.792], [2.464, 6.873, 6.059], [5.274, 8.628, 11.363], [0.528, 1.597, 7.982], [0.218, 7.17, 11.044], [1.073, 1.298, 6.452], [7.283, 4.897, 18.501], [5.628, 5.13, 14.351], [9.24, 4.743, 19.239], [3.289, 8.448, 22.974], [1.819, 8.451, 21.58], [2.933, 4.574, 13.355], [9.79, 8.459, 21.373], [3.291, 1.446, 22.973], [9.647, 8.328, 19.258], [5.79, 10.162, 19.672], [5.616, 2.976, 19.519], [2.144, 10.199, 23.394], [0.759, 8.544, 14.898], [3.29, 4.944, 22.971], [0.707, 3.197, 21.858], [3.215, 10.165, 19.576], [8.544, 4.949, 22.958], [4.588, 6.696, 23.343], [5.953, 6.698, 21.868], [4.54, 1.339, 19.249], [4.587, 10.197, 23.348], [10.789, 3.227, 19.568], [10.883, 8.672, 17.598], [0.287, 1.015, 12.347], [9.79, 1.448, 21.376], [11.03, 1.285, 17.474], [1.822, 4.946, 21.575], [5.951, 10.198, 21.87], [1.634, 6.397, 18.065], [6.119, 3.901, 16.3], [5.79, 1.192, 17.651], [5.575, 6.875, 19.732], [4.536, 8.452, 21.387], [5.846, 6.284, 16.44], [2.877, 8.004, 18.22], [2.442, 4.618, 17.936], [8.516, 10.066, 19.27], [7.065, 8.449, 21.574], [5.954, 3.197, 21.867], [2.031, 2.976, 16.986], [2.99, 1.455, 17.925], [7.068, 1.446, 21.581], [8.281, 2.867, 19.507], [0.709, 6.698, 21.856], [4.408, 8.524, 19.378], [9.84, 6.701, 23.326], [7.397, 10.196, 23.392], [8.542, 8.449, 22.959], [9.793, 4.95, 21.372], [6.881, 6.754, 18.281], [2.143, 3.198, 23.394], [9.839, 10.201, 23.336], [4.54, 1.445, 21.387], [6.554, 9.686, 15.717], [1.777, 10.158, 18.2], [3.125, 8.497, 15.428], [8.545, 1.447, 22.963], [0.705, 10.201, 21.86], [4.588, 3.194, 23.343], [7.063, 10.126, 17.856], [9.684, 1.493, 19.178], [7.068, 4.949, 21.573], [7.398, 3.202, 23.388], [2.146, 6.695, 23.389], [0.703, 6.886, 19.785], [9.838, 3.2, 23.329], [9.807, 7.406, 16.084], [4.539, 4.944, 21.387], [6.961, 2.961, 17.872], [1.821, 1.449, 21.578], [7.399, 6.7, 23.387], [11.026, 10.258, 19.702], [8.323, 1.22, 17.344], [1.515, 6.772, 16.039], [2.932, 5.24, 11.636], [5.886, 5.078, 15.73], [3.305, 2.893, 15.438], [8.851, 3.06, 14.762], [8.444, 6.76, 19.63], [1.906, 7.951, 15.431], [8.292, 8.148, 17.416], [8.621, 8.391, 14.538], [10.226, 9.57, 13.606], [8.742, 0.3, 14.47], [5.057, 8.159, 15.791], [9.278, 5.703, 15.244], [0.835, 0.822, 14.562], [1.179, 1.392, 13.406], [5.633, 8.531, 17.736], [5.452, 6.244, 13.614], [9.669, 1.59, 15.758], [2.274, 2.112, 13.078]]}, "run_times": ["melt and quench of 2 cells with the learned potential PET-MAD, 64 runs (164 atoms): 2,344 to 6,112 s each on 4 vCPUs (AMD EPYC, Intel Xeon).", "r²SCAN relaxation, 128 runs (164 atoms): 100 to 1,274 s each on 16 vCPUs (AMD EPYC, Intel Xeon).", "HSE06 single point, 4 runs (164 atoms): 484 to 896 s each on 16 vCPUs (AMD EPYC, Intel Xeon)."]}